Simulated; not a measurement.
{"material": "amorphous SiO₂/largely crystalline HfO₂ with an oxide layer of 50% La and 50% Mo", "family": "dipole layers between amorphous silica and largely crystalline hafnia", "design": {"dopant": "La", "codopant": "Mo", "share": 50}, "added_cations_1e14_per_cm2": {"La": 3.63, "Mo": 3.63}, "method": "Learned potentials made this structure. NEP89 quenched the two films, and PET-MAD relaxed them, and then, with every mass set to 25 u, melted the middle of the stack at 5000 K, held it at 3200 K for 4.5 ps, cooled it to 1400 K in 9 ps and then to 100 K, and relaxed it. r²SCAN at 500 eV (PAW, Γ point, dipole correction) then relaxed it for up to 12 steps, towards 0.12 eV/Å. Atoms tagged 0 stayed where the potentials put them, and those tagged 2 moved as one body. The undoped stacks' and crystalline oxides' values were calculated beforehand in the DFT code, with the same PAW files. A threshold shift is the vacuum step of a blank, which is the same stack with a layer of HfO₂, less this stack's.", "check_against_measurements": "This method missed its check: for six elements, differences between mean shifts were 0.32 V off, where 0.25 was allowed and predicting no change gives 0.44. That supports a large change's direction, and not its size. The other quantities are unchecked. No measured shift was compared for Mo.", "limits": "There is no silicon channel, gate metal or fixed charge, and the layer was put at the interface by hand. The potentials have no explicit long-range electrostatics. PET-MAD's energies favour large dipoles more than r²SCAN's do, so it probably exaggerates differences between layers. The slab's free faces can set its gap. The melt's height is fixed by an assumed volume for each oxide, which the added thickness mostly repeats.", "note": "This is one small glass. Its step scatters from glass to glass by 0.6 to 1.2 V, depending on the layer, so only the mean of many is a prediction. A state's shares are as the DFT code divides it among the atoms, and another division would give other shares.", "zero_of_the_shifts": "The blank only adds HfO₂ to HfO₂, which should shift nothing, yet its vacuum step lies 0.26 ± 0.05 V from that of the stack with no layer, for an unknown cause. So the zero of these shifts is unsure by about that much, and those from the blank were mostly more negative than the measured ones.", "threshold_shift_of_all_cells_V": {"mean": -0.446, "standard_error": 0.066, "cells": 127, "mean_from_the_stack_with_no_layer": -0.179}, "r2SCAN": {"vacuum_step_hafnia_less_silica_eV": -1.056, "slab_gap_eV": 2.886, "highest_filled_state_shares": {"Si": 0.0, "O": 0.95, "Hf": 0.04, "La": 0.01, "Mo": 0.0}, "lowest_empty_state_shares": {"Si": 0.02, "O": 0.41, "Hf": 0.0, "La": 0.01, "Mo": 0.56}, "threshold_shift_V": -0.472, "largest_force_left_eV_per_angstrom": 0.16, "dopants": {"La": {"effective_coordination_number": 5.5, "oxygen_bond_angstrom": 2.451, "share_of_its_oxygens_on_Si": 0.41, "share_of_its_oxygens_on_Hf": 0.41}, "Mo": {"effective_coordination_number": 3.78, "oxygen_bond_angstrom": 1.776, "share_of_its_oxygens_on_Si": 0.41, "share_of_its_oxygens_on_Hf": 0.12}}, "Si_O_Si_bridges": 41, "oxygens_on_one_Si": 14, "O_O_bonds": 0}, "structure_from_the_learned_potentials": {"cell_angstrom": [10.5, 10.5, 30.0], "elements": "Si O O O O O O O O O Si O Si O O Si Si Si O O O O Si O O O O O Si O O Si O O O Si Si O O O O O O O O Si O Si O O Si Si Si O Si Si Si Si O O Si O O Si O O O Si O O Si O O O Hf Hf Hf O O Hf Hf O O O O Hf O O O Hf O O Hf O O O Hf O O Hf Hf Hf O Hf O O O O Hf O Hf O O O Hf Hf O O O O Hf O Hf O Hf O O O O Hf O O O O O O O Hf O O O O Hf Hf O O O O O La O O O Mo Mo O O Mo La La O O O Mo O O O O O La", "tags": "10111111100010110000100100100100111111000100100010111111100011001100011121121111111122221112121212122121122122222111212221212212122211211121122211111111111111111111111111", "positions_angstrom": [[8.578, 5.814, 10.866], [1.604, 3.578, 8.509], [8.792, 1.919, 9.262], [10.07, 4.076, 9.871], [10.002, 6.239, 11.529], [7.986, 9.989, 10.038], [1.295, 7.978, 19.09], [7.472, 6.711, 11.691], [5.423, 9.341, 10.48], [5.848, 6.997, 8.872], [1.526, 3.075, 6.976], [8.261, 9.441, 5.245], [8.966, 3.01, 10.424], [1.726, 1.472, 6.911], [6.475, 1.037, 14.123], [9.537, 10.277, 15.919], [8.939, 3.014, 5.891], [4.393, 4.19, 6.918], [9.164, 0.213, 7.368], [5.529, 4.785, 5.86], [2.828, 9.916, 10.018], [5.599, 0.946, 6.074], [9.341, 0.075, 5.751], [0.317, 9.88, 15.01], [7.541, 5.536, 7.43], [2.897, 3.779, 6.313], [4.915, 7.207, 13.608], [0.413, 10.182, 5.489], [8.28, 0.438, 8.689], [1.749, 1.834, 15.203], [4.138, 5.215, 8.151], [7.196, 8.347, 5.877], [1.736, 5.289, 10.541], [5.653, 9.221, 14.961], [0.412, 0.099, 10.108], [0.529, 1.294, 11.237], [1.39, 9.432, 9.422], [1.279, 6.932, 16.674], [1.435, 9.415, 7.729], [3.192, 10.084, 5.84], [8.231, 4.339, 5.188], [2.966, 8.629, 14.973], [5.116, 2.912, 7.614], [6.744, 0.899, 8.404], [8.526, 6.603, 9.464], [7.1, 5.345, 5.87], [7.702, 2.66, 6.915], [7.386, 6.855, 8.373], [3.608, 7.731, 9.148], [7.171, 6.848, 5.19], [1.156, 3.88, 9.97], [4.455, 6.328, 9.284], [2.084, 1.655, 13.614], [7.996, 4.249, 10.949], [4.188, 9.244, 9.424], [6.881, 9.989, 14.214], [6.722, 10.099, 11.146], [1.708, 10.411, 6.472], [7.702, 8.119, 7.407], [9.097, 1.572, 5.1], [4.492, 8.088, 14.994], [6.306, 1.102, 11.546], [4.488, 10.1, 8.07], [6.295, 1.896, 7.212], [0.943, 7.962, 10.036], [1.12, 0.772, 12.652], [5.653, 8.899, 5.895], [4.717, 10.113, 6.46], [10.487, 3.394, 6.402], [1.512, 2.515, 10.764], [1.021, 6.704, 11.095], [4.499, 5.778, 10.768], [4.668, 5.97, 24.9], [0.94, 4.084, 19.36], [5.329, 2.272, 19.371], [6.107, 9.473, 23.374], [10.355, 2.382, 19.654], [6.387, 0.522, 19.258], [8.896, 9.403, 21.038], [7.726, 0.583, 20.804], [2.368, 7.774, 20.819], [4.625, 7.019, 16.194], [6.325, 2.323, 21.155], [6.421, 5.968, 21.301], [2.227, 5.972, 24.849], [0.857, 2.472, 23.368], [9.919, 9.471, 24.9], [4.992, 0.722, 23.082], [3.637, 2.76, 20.515], [10.252, 9.474, 19.461], [6.362, 9.425, 21.207], [10.241, 7.722, 23.086], [4.943, 9.454, 19.371], [4.993, 7.721, 23.087], [8.904, 3.471, 18.414], [10.243, 4.222, 23.084], [3.104, 7.132, 17.478], [2.227, 2.472, 24.842], [6.125, 4.226, 19.368], [8.773, 4.22, 24.477], [6.11, 2.471, 23.378], [7.63, 4.223, 20.809], [9.919, 5.971, 24.9], [5.062, 5.996, 19.69], [1.102, 9.514, 21.181], [4.992, 4.22, 23.086], [2.268, 0.719, 22.886], [8.884, 2.606, 20.995], [0.858, 5.972, 23.374], [2.227, 9.475, 24.847], [3.52, 4.219, 24.474], [7.478, 2.474, 24.856], [7.52, 4.217, 22.893], [3.567, 0.958, 13.393], [2.341, 4.355, 20.785], [7.764, 7.672, 20.658], [7.52, 0.727, 22.893], [1.156, 2.404, 21.265], [7.519, 7.721, 22.892], [4.668, 9.471, 24.898], [3.521, 0.72, 24.472], [8.033, 4.026, 15.843], [6.107, 5.97, 23.376], [6.452, 4.962, 13.452], [3.522, 7.72, 24.476], [7.477, 9.475, 24.847], [3.52, 5.391, 18.451], [2.27, 4.223, 22.888], [1.204, 0.797, 19.138], [8.772, 7.721, 24.476], [9.921, 2.47, 24.897], [10.241, 0.721, 23.082], [6.284, 7.664, 19.264], [1.139, 6.086, 21.183], [4.668, 2.469, 24.9], [3.845, 7.649, 19.419], [3.726, 9.18, 17.592], [2.562, 0.838, 20.675], [7.478, 5.972, 24.849], [10.151, 9.778, 17.347], [8.779, 5.741, 20.388], [2.27, 7.721, 22.892], [0.857, 9.472, 23.372], [8.773, 0.721, 24.477], [9.122, 1.392, 16.198], [2.698, 5.132, 15.103], [7.9, 7.021, 14.513], [4.533, 2.939, 11.658], [0.092, 5.039, 14.406], [0.864, 7.581, 14.511], [1.852, 6.979, 12.441], [0.744, 3.781, 16.719], [3.691, 5.843, 21.129], [8.092, 2.761, 16.939], [5.106, 1.927, 12.964], [9.136, 0.742, 19.311], [3.899, 0.829, 19.002], [1.327, 4.033, 15.101], [3.688, 5.03, 12.654], [2.09, 10.493, 16.811], [9.074, 7.893, 19.066], [8.195, 9.742, 15.157], [2.001, 3.26, 13.282], [6.724, 6.626, 13.35], [4.957, 3.156, 14.152], [9.612, 2.055, 11.591], [7.055, 9.372, 12.652], [6.431, 2.393, 17.408], [3.631, 9.607, 20.895], [10.383, 6.028, 18.562]]}, "structure_after_r2SCAN": {"cell_angstrom": [10.5, 10.5, 30.0], "elements": "Si O O O O O O O O O Si O Si O O Si Si Si O O O O Si O O O O O Si O O Si O O O Si Si O O O O O O O O Si O Si O O Si Si Si O Si Si Si Si O O Si O O Si O O O Si O O Si O O O Hf Hf Hf O O Hf Hf O O O O Hf O O O Hf O O Hf O O O Hf O O Hf Hf Hf O Hf O O O O Hf O Hf O O O Hf Hf O O O O Hf O Hf O Hf O O O O Hf O O O O O O O Hf O O O O Hf Hf O O O O O La O O O Mo Mo O O Mo La La O O O Mo O O O O O La", "tags": "10111111100010110000100100100100111111000100100010111111100011001100011121121111111122221112121212122121122122222111212221212212122211211121122211111111111111111111111111", "positions_angstrom": [[8.575, 5.78, 10.853], [1.604, 3.578, 8.509], [8.791, 1.911, 9.263], [10.058, 4.058, 9.887], [9.983, 6.226, 11.543], [7.987, 9.939, 9.984], [0.621, 7.96, 19.073], [7.45, 6.683, 11.645], [5.413, 9.269, 10.429], [5.848, 6.997, 8.872], [1.526, 3.075, 6.976], [8.261, 9.441, 5.245], [8.959, 2.985, 10.44], [1.726, 1.472, 6.911], [6.656, 1.267, 13.923], [9.247, 10.251, 15.818], [8.939, 3.014, 5.891], [4.393, 4.19, 6.918], [9.164, 0.213, 7.368], [5.529, 4.785, 5.86], [2.812, 9.888, 10.018], [5.599, 0.946, 6.074], [9.341, 0.075, 5.751], [0.029, 9.854, 14.912], [7.541, 5.536, 7.43], [2.897, 3.779, 6.313], [4.916, 7.512, 13.261], [0.413, 10.182, 5.489], [8.28, 0.438, 8.689], [2.034, 1.649, 15.029], [4.138, 5.215, 8.151], [7.196, 8.347, 5.877], [1.714, 5.28, 10.52], [5.32, 9.63, 14.608], [0.39, 0.072, 10.084], [0.522, 1.263, 11.211], [1.378, 9.408, 9.414], [1.079, 7.023, 16.543], [1.435, 9.415, 7.729], [3.192, 10.084, 5.84], [8.231, 4.339, 5.188], [2.779, 8.504, 14.761], [5.116, 2.912, 7.614], [6.744, 0.899, 8.404], [8.534, 6.573, 9.452], [7.1, 5.345, 5.87], [7.702, 2.66, 6.915], [7.386, 6.855, 8.373], [3.584, 7.743, 9.03], [7.171, 6.848, 5.19], [1.148, 3.866, 9.968], [4.43, 6.358, 9.251], [2.232, 1.644, 13.428], [7.988, 4.221, 10.968], [4.165, 9.231, 9.398], [6.75, 10.166, 14.044], [6.692, 10.081, 11.043], [1.708, 10.411, 6.472], [7.702, 8.119, 7.407], [9.097, 1.572, 5.1], [4.383, 8.305, 14.651], [6.251, 1.08, 11.372], [4.488, 10.1, 8.07], [6.295, 1.896, 7.212], [0.932, 7.935, 10.02], [1.147, 0.754, 12.607], [5.653, 8.899, 5.895], [4.717, 10.113, 6.46], [10.487, 3.394, 6.402], [1.505, 2.49, 10.743], [1.006, 6.678, 11.079], [4.402, 5.892, 10.755], [4.133, 5.95, 24.741], [0.436, 4.107, 19.174], [4.803, 2.249, 19.196], [5.572, 9.453, 23.215], [9.827, 2.385, 19.426], [5.828, 0.489, 19.112], [8.357, 9.409, 20.915], [7.181, 0.577, 20.638], [1.855, 7.706, 20.604], [4.76, 7.23, 15.785], [5.78, 2.294, 20.999], [5.866, 5.973, 21.129], [1.692, 5.952, 24.69], [0.322, 2.452, 23.21], [9.384, 9.451, 24.741], [4.457, 0.702, 22.924], [3.089, 2.721, 20.318], [9.71, 9.478, 19.344], [5.836, 9.397, 21.052], [9.706, 7.702, 22.927], [4.425, 9.395, 19.156], [4.458, 7.7, 22.928], [8.59, 3.484, 18.035], [9.708, 4.202, 22.925], [3.061, 7.079, 16.902], [1.692, 2.452, 24.683], [5.644, 4.163, 19.217], [8.238, 4.2, 24.318], [5.575, 2.451, 23.22], [7.082, 4.241, 20.668], [9.384, 5.951, 24.741], [4.575, 5.976, 19.4], [0.592, 9.555, 21.046], [4.457, 4.2, 22.927], [1.733, 0.699, 22.728], [8.349, 2.652, 20.743], [0.323, 5.952, 23.215], [1.692, 9.455, 24.688], [2.985, 4.199, 24.316], [6.942, 2.454, 24.697], [6.985, 4.197, 22.734], [3.667, 1.088, 12.849], [1.743, 4.257, 20.677], [7.211, 7.685, 20.511], [6.985, 0.707, 22.734], [0.597, 2.377, 21.093], [6.984, 7.701, 22.733], [4.132, 9.45, 24.739], [2.986, 0.7, 24.313], [7.559, 3.887, 15.508], [5.572, 5.95, 23.217], [6.219, 5.184, 13.508], [2.986, 7.7, 24.317], [6.942, 9.455, 24.688], [3.644, 5.399, 17.765], [1.735, 4.203, 22.729], [0.676, 0.79, 18.987], [8.237, 7.701, 24.317], [9.386, 2.45, 24.738], [9.706, 0.701, 22.923], [5.734, 7.672, 19.092], [0.6, 6.035, 21.063], [4.133, 2.449, 24.742], [3.227, 7.56, 19.048], [3.498, 9.167, 17.29], [2.014, 0.767, 20.524], [6.942, 5.952, 24.69], [9.771, 9.717, 17.248], [8.232, 5.744, 20.195], [1.735, 7.701, 22.733], [0.322, 9.452, 23.213], [8.238, 0.701, 24.318], [8.893, 1.374, 16.045], [2.643, 5.264, 15.094], [7.955, 7.103, 14.397], [4.988, 3.326, 11.61], [0.036, 4.797, 14.579], [0.568, 7.539, 14.409], [1.794, 6.957, 12.444], [1.098, 3.424, 16.683], [3.102, 5.743, 20.722], [7.694, 2.685, 16.664], [5.229, 2.105, 12.811], [8.586, 0.746, 19.145], [3.341, 0.772, 18.817], [1.452, 3.929, 15.078], [3.731, 5.165, 12.704], [1.775, 10.529, 16.768], [8.477, 7.931, 18.908], [7.876, 9.725, 15.12], [2.061, 3.284, 13.235], [6.691, 6.8, 13.282], [4.801, 3.109, 14.157], [9.612, 2.023, 11.59], [7.042, 9.42, 12.566], [6.074, 2.314, 17.266], [3.088, 9.502, 20.667], [9.874, 6.115, 18.43]]}, "run_times": ["melt and quench of 2 cells with the learned potential PET-MAD, 64 runs (170 atoms): 2,538 to 6,444 s each on 4 vCPUs (AMD EPYC, Intel Xeon).", "r²SCAN relaxation, 128 runs (170 atoms): 143 to 1,009 s each on 16 vCPUs (AMD EPYC, Intel Xeon).", "HSE06 single point, 4 runs (170 atoms): 505 to 1,265 s each on 16 vCPUs (AMD EPYC, Intel Xeon)."]}